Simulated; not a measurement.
{"material": "amorphous Tb₂O₃ on Si", "family": "amorphous insulators on silicon, germanium and other cubic channels", "design": {"channel": "Si", "host": "Tb", "guest": null, "share": 0.2, "nitrogen": 0}, "what": "one periodic stack of partly crystallised Tb₂O₃ and Si(001), with two interfaces", "formula": "Tb42O79Si88", "method": "A stack is periodic, with two abrupt interfaces on Si(001), and has no native oxide, interlayer, hydrogen or fixed charge. The insulator has just enough extra anions to take the electrons of the faces' cut bonds. The insulator was melted and quenched between the faces by the learned potential PET-MAD, with every mass set to 25 u, under restraints that keep the channel whole, its back bonds free of anions, the anions apart and the film unpolarised. Then r²SCAN relaxed it for up to about eight steps at one k-point, with the channel's inner planes held, and lined up the two sides by the potentials at their atoms. The insulator's edges are medians over 6 cells of the glass alone, which PET-MAD quenched and r²SCAN relaxed. They are from PBE0 with 1/ε∞ of exact exchange, in one snapshot of PET-MAD's zero-point and 300 K vibrations. The channel's edges are HSE06's at r²SCAN's lattice, with the valence edge raised as spin–orbit coupling raises r²SCAN's. The code is our DFT code, but for the channel's lattice and spin–orbit shift and the glass's ε∞, which are VASP's.", "check_against_measurements": {"summary": "This method failed its check, against internal photoemission from one group on 12 channels and photoemission from seven groups on silicon. Between channels, a change in the insulator's conduction edge over the channel's valence edge was 0.68 eV off (root mean square), where 0.5 was allowed and predicting no change gives 0.70. A change of insulator was 0.69 eV off for electrons, against 0.64, and 0.87 for holes, against 0.92. Without silica, both were about twice as far off as predicting no change. Against internal photoemission, the conduction edges of insulators other than silica lay 0.5 eV too low on silicon, on average, and 0.5 eV too high on germanium. Barriers for holes were 0.7 eV too high on average, and Al₂O₃'s and HfO₂'s on silicon 0.9 to 2.3 eV too high. Nine of the alloy channels weren't compared, SiGe among them. The channel's gap, which the barrier for electrons subtracts, is unchecked, as are the density, the permittivity and the bonds.", "properties": {}}, "known_limit": "Where our DFT code holds a lanthanide's 4f shell in the core, it uses pslibrary's PAW files with an added f projector. That projector was set by agreement with VASP, so a repeat in VASP isn't wholly independent.", "caveats": ["The potential feels no long-range field, and it sets where the ions near the interface end up, and so the interface's dipole. Melting eight pairs again in r²SCAN moved their mean barriers by up to 0.7 eV, and the standard errors leave that out.", "A stack has a gap if r²SCAN gives it over 0.3 eV at its one k-point. The others are averaged in, and the mean is unsound if they are the majority.", "The learned potential treated Tb as Y. DFT has Tb with its 4f shell in the core, so the edges leave out any 4f levels.", "By our own rule, a cell is partly crystallised if its cations' strongest Bragg peak is over half a perfect crystal's. Glassy ones have 0.15 to 0.4 of it, and some lie between.", "The hybrid's gaps of these glasses can miss those of real films by about 2 eV either way. Silica's is 9.9 eV against a measured 8.9 (Afanas'ev and Stesmans, 2000)."], "this_stack": {"electron_barrier_ev": 1.711, "hole_barrier_ev": 2.33, "r2scan_gap_at_one_k_point_ev": 1.213}, "mean_of_all_stacks": {"electron_barrier_ev": 1.455, "hole_barrier_ev": 2.587, "percent_with_a_gap": 100.0}, "partly_crystallised": true, "strongest_bragg_peak_of_the_cations": 0.591, "mean_atom_of_the_channel_faces": {"bonds_to_insulator_anions": 2.0, "bonds_to_insulator_cations": 0.0, "bonds_along_the_face": 0.0, "share_with_under_four_bonds": 0.0}, "largest_force_left_ev_angstrom": 0.044, "quench_ps": 13.8, "structure_from_learned_potential": {"lattice_angstrom": [[10.88, 0.0, 0.0], [0.0, 10.88, 0.0], [0.0, 0.0, 30.492]], "sites_fractional": [["Si", 0.9789, 0.9673, 0.4489], ["Si", 0.2773, 0.2638, 0.4444], ["Si", 0.0242, 0.5405, 0.4508], ["Si", 0.234, 0.7507, 0.4461], ["Si", 0.539, 0.0196, 0.4489], ["Si", 0.7473, 0.2287, 0.4482], ["Si", 0.4879, 0.4787, 0.4452], ["Si", 0.7606, 0.7714, 0.4411], ["Si", 0.1249, 0.3802, 0.4066], ["Si", 0.3863, 0.1209, 0.403], ["Si", 0.1223, 0.8773, 0.4001], ["Si", 0.3788, 0.6305, 0.404], ["Si", 0.6337, 0.3703, 0.4034], ["Si", 0.8823, 0.1196, 0.4035], ["Si", 0.6286, 0.8842, 0.398], ["Si", 0.8783, 0.6276, 0.4018], ["Si", 0.0029, 0.2524, 0.3595], ["Si", 0.2532, 0.0022, 0.3579], ["Si", 0.0006, 0.7503, 0.3558], ["Si", 0.2505, 0.5029, 0.3589], ["Si", 0.5041, 0.2512, 0.3573], ["Si", 0.7563, 0.0059, 0.3554], ["Si", 0.5011, 0.7523, 0.3572], ["Si", 0.7524, 0.4996, 0.3581], ["Si", 0.125, 0.125, 0.3122], ["Si", 0.375, 0.375, 0.3122], ["Si", 0.125, 0.625, 0.3122], ["Si", 0.375, 0.875, 0.3122], ["Si", 0.625, 0.125, 0.3122], ["Si", 0.875, 0.375, 0.3122], ["Si", 0.625, 0.625, 0.3122], ["Si", 0.875, 0.875, 0.3122], ["Si", 0.0, 0.0, 0.2676], ["Si", 0.25, 0.25, 0.2676], ["Si", 0.0, 0.5, 0.2676], ["Si", 0.25, 0.75, 0.2676], ["Si", 0.5, 0.0, 0.2676], ["Si", 0.75, 0.25, 0.2676], ["Si", 0.5, 0.5, 0.2676], ["Si", 0.75, 0.75, 0.2676], ["Si", 0.125, 0.375, 0.223], ["Si", 0.375, 0.125, 0.223], ["Si", 0.125, 0.875, 0.223], ["Si", 0.375, 0.625, 0.223], ["Si", 0.625, 0.375, 0.223], ["Si", 0.875, 0.125, 0.223], ["Si", 0.625, 0.875, 0.223], ["Si", 0.875, 0.625, 0.223], ["Si", 0.0, 0.25, 0.1784], ["Si", 0.25, 0.0, 0.1784], ["Si", 0.0, 0.75, 0.1784], ["Si", 0.25, 0.5, 0.1784], ["Si", 0.5, 0.25, 0.1784], ["Si", 0.75, 0.0, 0.1784], ["Si", 0.5, 0.75, 0.1784], ["Si", 0.75, 0.5, 0.1784], ["Si", 0.125, 0.125, 0.1338], ["Si", 0.375, 0.375, 0.1338], ["Si", 0.125, 0.625, 0.1338], ["Si", 0.375, 0.875, 0.1338], ["Si", 0.625, 0.125, 0.1338], ["Si", 0.875, 0.375, 0.1338], ["Si", 0.625, 0.625, 0.1338], ["Si", 0.875, 0.875, 0.1338], ["Si", 0.9996, 0.0025, 0.0869], ["Si", 0.2477, 0.2515, 0.0906], ["Si", 0.9949, 0.5044, 0.0882], ["Si", 0.2464, 0.7555, 0.0861], ["Si", 0.5006, 0.999, 0.088], ["Si", 0.7515, 0.25, 0.0875], ["Si", 0.4942, 0.5067, 0.0895], ["Si", 0.7488, 0.7505, 0.0893], ["Si", 0.119, 0.3734, 0.0463], ["Si", 0.3731, 0.1285, 0.0459], ["Si", 0.1217, 0.8798, 0.0386], ["Si", 0.3729, 0.6316, 0.0412], ["Si", 0.6205, 0.38, 0.0471], ["Si", 0.8798, 0.1314, 0.0399], ["Si", 0.6255, 0.8714, 0.0428], ["Si", 0.8714, 0.6317, 0.0421], ["Si", 0.0315, 0.2367, 0.9939], ["Si", 0.2401, 0.0272, 0.9976], ["Si", 0.9692, 0.7773, 0.9933], ["Si", 0.2516, 0.4866, 0.0027], ["Si", 0.4723, 0.28, 0.0044], ["Si", 0.7637, 0.9875, 0.9997], ["Si", 0.5266, 0.7255, 0.995], ["Si", 0.7304, 0.5106, 0.0007], ["Tb", 0.0392, 0.0005, 0.8114], ["Tb", 0.2427, 0.951, 0.7182], ["O", 0.2498, 0.3047, 0.8742], ["O", 0.3663, 0.0625, 0.6721], ["O", 0.5224, 0.5219, 0.4946], ["O", 0.1996, 0.509, 0.9537], ["O", 0.3648, 0.071, 0.7595], ["O", 0.1909, 0.4066, 0.5503], ["O", 0.0298, 0.4341, 0.8641], ["O", 0.1847, 0.7323, 0.7065], ["O", 0.0355, 0.0081, 0.4957], ["Tb", 0.3506, 0.7306, 0.8352], ["O", 0.1903, 0.9195, 0.6435], ["Tb", 0.4606, 0.1978, 0.6243], ["O", 0.9723, 0.2014, 0.8031], ["O", 0.631, 0.6164, 0.9805], ["Tb", 0.5394, 0.0212, 0.7193], ["O", 0.1016, 0.1161, 0.568], ["O", 0.7851, 0.1201, 0.5722], ["O", 0.3817, 0.3313, 0.7931], ["O", 0.5572, 0.6809, 0.8315], ["O", 0.7137, 0.3291, 0.633], ["Tb", 0.3296, 0.2546, 0.7202], ["O", 0.8621, 0.6725, 0.7845], ["O", 0.8673, 0.8879, 0.9778], ["Tb", 0.3777, 0.644, 0.7168], ["O", 0.7054, 0.8571, 0.7338], ["Tb", 0.6653, 0.2855, 0.9104], ["Tb", 0.8931, 0.4491, 0.6363], ["O", 0.5122, 0.2438, 0.9553], ["Tb", 0.9774, 0.2842, 0.7322], ["Tb", 0.0697, 0.7569, 0.6457], ["Tb", 0.7605, 0.1644, 0.806], ["O", 0.8737, 0.8605, 0.4607], ["O", 0.3392, 0.6079, 0.5445], ["Tb", 0.8822, 0.9364, 0.7115], ["O", 0.5502, 0.1459, 0.8757], ["O", 0.2732, 0.2713, 0.6403], ["Tb", 0.534, 0.4701, 0.8114], ["Tb", 0.3603, 0.4146, 0.9139], ["O", 0.4265, 0.8489, 0.7086], ["O", 0.3112, 0.9833, 0.9532], ["O", 0.1413, 0.1582, 0.7164], ["O", 0.674, 0.8609, 0.885], ["O", 0.6054, 0.0379, 0.637], ["O", 0.0101, 0.7084, 0.9493], ["Tb", 0.393, 0.8822, 0.6321], ["O", 0.3784, 0.6623, 0.6435], ["O", 0.3829, 0.0266, 0.5778], ["O", 0.155, 0.8173, 0.8329], ["O", 0.0506, 0.4757, 0.7735], ["Tb", 0.5524, 0.6036, 0.6083], ["O", 0.3798, 0.3721, 0.4581], ["Tb", 0.8244, 0.6872, 0.5379], ["O", 0.9176, 0.739, 0.6902], ["Tb", 0.9328, 0.9724, 0.5664], ["Tb", 0.3953, 0.1295, 0.8266], ["O", 0.4516, 0.4272, 0.6045], ["O", 0.7105, 0.3678, 0.8066], ["O", 0.6989, 0.0446, 0.9557], ["Tb", 0.4705, 0.734, 0.5111], ["O", 0.2814, 0.8244, 0.4897], ["O", 0.5262, 0.2361, 0.6989], ["O", 0.8168, 0.1367, 0.7243], ["Tb", 0.5158, 0.9763, 0.9179], ["O", 0.5589, 0.4516, 0.8892], ["O", 0.5025, 0.9512, 0.4944], ["O", 0.5217, 0.7955, 0.5758], ["O", 0.5353, 0.2371, 0.5546], ["O", 0.6025, 0.0368, 0.7903], ["O", 0.786, 0.4396, 0.9586], ["O", 0.9773, 0.5217, 0.5013], ["O", 0.9185, 0.3567, 0.5746], ["O", 0.6865, 0.716, 0.4828], ["O", 0.3661, 0.3861, 0.9916], ["O", 0.7678, 0.8692, 0.5556], ["Tb", 0.612, 0.9993, 0.5618], ["O", 0.6662, 0.5799, 0.6636], ["Tb", 0.2477, 0.0262, 0.5266], ["Tb", 0.2004, 0.9352, 0.8917], ["O", 0.3124, 0.454, 0.7031], ["Tb", 0.8779, 0.4945, 0.818], ["Tb", 0.214, 0.4439, 0.8176], ["O", 0.0206, 0.0191, 0.8919], ["Tb", 0.1389, 0.603, 0.5461], ["O", 0.1352, 0.1296, 0.9827], ["Tb", 0.8288, 0.9904, 0.8988], ["Tb", 0.7552, 0.6587, 0.7219], ["Tb", 0.7223, 0.3262, 0.5564], ["Tb", 0.13, 0.132, 0.6417], ["O", 0.0838, 0.5637, 0.6202], ["O", 0.9717, 0.2698, 0.6587], ["O", 0.9352, 0.9928, 0.6424], ["Tb", 0.6421, 0.4008, 0.6995], ["O", 0.8176, 0.2845, 0.4903], ["O", 0.2764, 0.6265, 0.7815], ["O", 0.0493, 0.9095, 0.7491], ["O", 0.8399, 0.9713, 0.8234], ["O", 0.4979, 0.7754, 0.9462], ["O", 0.8176, 0.187, 0.8789], ["Tb", 0.0402, 0.287, 0.5295], ["Tb", 0.3913, 0.3977, 0.5369], ["Tb", 0.6442, 0.6526, 0.8983], ["O", 0.8384, 0.4413, 0.7119], ["O", 0.0039, 0.3013, 0.9471], ["Tb", 0.9737, 0.5132, 0.927], ["O", 0.8221, 0.5796, 0.8816], ["O", 0.393, 0.9226, 0.8648], ["Tb", 0.0757, 0.6934, 0.7637], ["O", 0.2379, 0.2053, 0.4917], ["O", 0.5657, 0.5482, 0.7455], ["O", 0.0101, 0.765, 0.5669], ["O", 0.7294, 0.5456, 0.5713], ["O", 0.6418, 0.1248, 0.4627], ["Tb", 0.0544, 0.2295, 0.877], ["Tb", 0.2688, 0.4719, 0.6354], ["Tb", 0.7915, 0.1492, 0.6451], ["O", 0.1385, 0.6402, 0.4635], ["O", 0.2004, 0.0846, 0.8437], ["O", 0.3299, 0.5523, 0.8637], ["Tb", 0.6808, 0.8557, 0.8088]]}, "structure_after_r2scan": {"lattice_angstrom": [[10.88, 0.0, 0.0], [0.0, 10.88, 0.0], [0.0, 0.0, 30.492]], "sites_fractional": [["Si", 0.9734, 0.9672, 0.448], ["Si", 0.2733, 0.26, 0.4438], ["Si", 0.0177, 0.5378, 0.4498], ["Si", 0.2296, 0.7441, 0.4461], ["Si", 0.5312, 0.0187, 0.4485], ["Si", 0.7435, 0.2224, 0.4477], ["Si", 0.4839, 0.4742, 0.445], ["Si", 0.7566, 0.7709, 0.4404], ["Si", 0.1195, 0.3769, 0.407], ["Si", 0.3829, 0.1204, 0.402], ["Si", 0.1201, 0.8753, 0.4009], ["Si", 0.377, 0.6279, 0.4041], ["Si", 0.6316, 0.3683, 0.4038], ["Si", 0.8779, 0.1169, 0.4022], ["Si", 0.6236, 0.8835, 0.3981], ["Si", 0.8747, 0.6276, 0.401], ["Si", 0.0005, 0.2502, 0.3589], ["Si", 0.251, 0.9998, 0.3576], ["Si", 0.9993, 0.7495, 0.3556], ["Si", 0.2479, 0.5001, 0.3591], ["Si", 0.5031, 0.25, 0.3569], ["Si", 0.7526, 0.0028, 0.3549], ["Si", 0.4991, 0.7502, 0.357], ["Si", 0.7503, 0.4977, 0.3578], ["Si", 0.125, 0.125, 0.3122], ["Si", 0.375, 0.375, 0.3122], ["Si", 0.125, 0.625, 0.3122], ["Si", 0.375, 0.875, 0.3122], ["Si", 0.625, 0.125, 0.3122], ["Si", 0.875, 0.375, 0.3122], ["Si", 0.625, 0.625, 0.3122], ["Si", 0.875, 0.875, 0.3122], ["Si", 0.0, 0.0, 0.2676], ["Si", 0.25, 0.25, 0.2676], ["Si", 0.0, 0.5, 0.2676], ["Si", 0.25, 0.75, 0.2676], ["Si", 0.5, 0.0, 0.2676], ["Si", 0.75, 0.25, 0.2676], ["Si", 0.5, 0.5, 0.2676], ["Si", 0.75, 0.75, 0.2676], ["Si", 0.125, 0.375, 0.223], ["Si", 0.375, 0.125, 0.223], ["Si", 0.125, 0.875, 0.223], ["Si", 0.375, 0.625, 0.223], ["Si", 0.625, 0.375, 0.223], ["Si", 0.875, 0.125, 0.223], ["Si", 0.625, 0.875, 0.223], ["Si", 0.875, 0.625, 0.223], ["Si", 0.0, 0.25, 0.1784], ["Si", 0.25, 0.0, 0.1784], ["Si", 0.0, 0.75, 0.1784], ["Si", 0.25, 0.5, 0.1784], ["Si", 0.5, 0.25, 0.1784], ["Si", 0.75, 0.0, 0.1784], ["Si", 0.5, 0.75, 0.1784], ["Si", 0.75, 0.5, 0.1784], ["Si", 0.125, 0.125, 0.1338], ["Si", 0.375, 0.375, 0.1338], ["Si", 0.125, 0.625, 0.1338], ["Si", 0.375, 0.875, 0.1338], ["Si", 0.625, 0.125, 0.1338], ["Si", 0.875, 0.375, 0.1338], ["Si", 0.625, 0.625, 0.1338], ["Si", 0.875, 0.875, 0.1338], ["Si", 0.0007, 0.0013, 0.0873], ["Si", 0.2483, 0.2513, 0.0911], ["Si", 0.9959, 0.5031, 0.0887], ["Si", 0.2472, 0.7543, 0.0867], ["Si", 0.5015, 0.9978, 0.0889], ["Si", 0.7528, 0.2486, 0.088], ["Si", 0.4956, 0.5042, 0.0896], ["Si", 0.7492, 0.7492, 0.0897], ["Si", 0.119, 0.3719, 0.0468], ["Si", 0.3753, 0.1279, 0.0476], ["Si", 0.1226, 0.8779, 0.0393], ["Si", 0.373, 0.6289, 0.0421], ["Si", 0.6218, 0.3761, 0.0472], ["Si", 0.8805, 0.1294, 0.0405], ["Si", 0.6239, 0.8692, 0.0437], ["Si", 0.8723, 0.629, 0.043], ["Si", 0.0335, 0.2332, 0.995], ["Si", 0.2431, 0.0266, 0.0002], ["Si", 0.9701, 0.7737, 0.9949], ["Si", 0.2537, 0.4831, 0.0035], ["Si", 0.4733, 0.2759, 0.0045], ["Si", 0.7636, 0.9837, 0.0017], ["Si", 0.5258, 0.7222, 0.9966], ["Si", 0.7313, 0.5085, 0.002], ["Tb", 0.04, 0.9799, 0.8149], ["Tb", 0.2401, 0.9382, 0.7192], ["O", 0.2508, 0.2944, 0.8737], ["O", 0.3579, 0.055, 0.6731], ["O", 0.5184, 0.514, 0.4948], ["O", 0.2023, 0.5054, 0.9543], ["O", 0.3633, 0.0586, 0.761], ["O", 0.1847, 0.3913, 0.5473], ["O", 0.0305, 0.4265, 0.8643], ["O", 0.1847, 0.7141, 0.7029], ["O", 0.0268, 0.0142, 0.4948], ["Tb", 0.3439, 0.7239, 0.8364], ["O", 0.1908, 0.9057, 0.6438], ["Tb", 0.4587, 0.1878, 0.6241], ["O", 0.968, 0.1858, 0.8049], ["O", 0.6309, 0.6138, 0.9825], ["Tb", 0.5401, 0.0099, 0.7213], ["O", 0.1041, 0.1007, 0.5682], ["O", 0.7844, 0.1069, 0.5723], ["O", 0.3789, 0.3213, 0.793], ["O", 0.5543, 0.6704, 0.8327], ["O", 0.7126, 0.3136, 0.6321], ["Tb", 0.3267, 0.2407, 0.7203], ["O", 0.8526, 0.6593, 0.7857], ["O", 0.867, 0.8838, 0.98], ["Tb", 0.378, 0.6342, 0.7181], ["O", 0.704, 0.8436, 0.7334], ["Tb", 0.6669, 0.2818, 0.9107], ["Tb", 0.8953, 0.4313, 0.6369], ["O", 0.5096, 0.2379, 0.955], ["Tb", 0.9713, 0.2644, 0.7336], ["Tb", 0.0631, 0.7478, 0.644], ["Tb", 0.7545, 0.1497, 0.811], ["O", 0.8688, 0.8603, 0.4607], ["O", 0.3346, 0.5956, 0.5458], ["Tb", 0.8828, 0.9219, 0.7131], ["O", 0.5587, 0.1393, 0.8744], ["O", 0.2715, 0.2635, 0.6414], ["Tb", 0.5303, 0.4606, 0.813], ["Tb", 0.3587, 0.4054, 0.9145], ["O", 0.4246, 0.8399, 0.7098], ["O", 0.3184, 0.9811, 0.9569], ["O", 0.1375, 0.14, 0.7174], ["O", 0.6712, 0.85, 0.8868], ["O", 0.5996, 0.0222, 0.6365], ["O", 0.0103, 0.7058, 0.9505], ["Tb", 0.3951, 0.8725, 0.6332], ["O", 0.384, 0.6515, 0.6447], ["O", 0.3811, 0.0195, 0.5792], ["O", 0.1547, 0.8101, 0.8407], ["O", 0.0451, 0.4586, 0.7722], ["Tb", 0.5522, 0.5931, 0.6068], ["O", 0.3749, 0.3689, 0.4573], ["Tb", 0.8202, 0.6725, 0.5351], ["O", 0.9243, 0.7174, 0.695], ["Tb", 0.931, 0.9568, 0.5653], ["Tb", 0.3906, 0.121, 0.8285], ["O", 0.4514, 0.4154, 0.605], ["O", 0.7063, 0.3551, 0.8129], ["O", 0.6982, 0.0401, 0.9577], ["Tb", 0.4639, 0.7235, 0.5105], ["O", 0.2747, 0.8141, 0.4909], ["O", 0.5246, 0.2207, 0.6988], ["O", 0.8138, 0.1174, 0.7243], ["Tb", 0.5171, 0.9698, 0.9192], ["O", 0.556, 0.4462, 0.8905], ["O", 0.4879, 0.9512, 0.4937], ["O", 0.5159, 0.7869, 0.5748], ["O", 0.5315, 0.2253, 0.5537], ["O", 0.6022, 0.0181, 0.7919], ["O", 0.7854, 0.4392, 0.9592], ["O", 0.9657, 0.5241, 0.4997], ["O", 0.9186, 0.3454, 0.5738], ["O", 0.6803, 0.7122, 0.4811], ["O", 0.3676, 0.3825, 0.9929], ["O", 0.7627, 0.8562, 0.5544], ["Tb", 0.6081, 0.9894, 0.561], ["O", 0.6722, 0.5658, 0.6612], ["Tb", 0.2548, 0.0156, 0.5252], ["Tb", 0.1998, 0.927, 0.8973], ["O", 0.315, 0.4435, 0.7042], ["Tb", 0.8744, 0.4806, 0.8189], ["Tb", 0.2108, 0.434, 0.8174], ["O", 0.0201, 0.01, 0.8957], ["Tb", 0.1315, 0.5872, 0.546], ["O", 0.1395, 0.1284, 0.9834], ["Tb", 0.8285, 0.9793, 0.9018], ["Tb", 0.7481, 0.6449, 0.7225], ["Tb", 0.7198, 0.3167, 0.5559], ["Tb", 0.1344, 0.1166, 0.6415], ["O", 0.0818, 0.5512, 0.6198], ["O", 0.9689, 0.2507, 0.6587], ["O", 0.9326, 0.9683, 0.6424], ["Tb", 0.6373, 0.3888, 0.6977], ["O", 0.8171, 0.2731, 0.49], ["O", 0.2668, 0.6225, 0.7817], ["O", 0.0496, 0.8889, 0.7514], ["O", 0.8396, 0.9566, 0.8269], ["O", 0.4938, 0.7687, 0.9476], ["O", 0.8221, 0.1767, 0.8817], ["Tb", 0.0364, 0.2624, 0.5285], ["Tb", 0.3868, 0.3859, 0.5364], ["Tb", 0.6409, 0.6427, 0.9001], ["O", 0.8315, 0.42, 0.7134], ["O", 0.0038, 0.2974, 0.9483], ["Tb", 0.9739, 0.5089, 0.9274], ["O", 0.8207, 0.5709, 0.8822], ["O", 0.3909, 0.9188, 0.8666], ["Tb", 0.0641, 0.6705, 0.7569], ["O", 0.2409, 0.1964, 0.491], ["O", 0.5671, 0.5372, 0.7458], ["O", 0.0038, 0.7526, 0.5667], ["O", 0.7214, 0.5308, 0.5678], ["O", 0.6375, 0.12, 0.4631], ["Tb", 0.051, 0.2176, 0.8776], ["Tb", 0.2703, 0.4664, 0.6364], ["Tb", 0.7886, 0.1308, 0.6451], ["O", 0.1356, 0.6323, 0.4627], ["O", 0.1964, 0.0744, 0.8469], ["O", 0.3305, 0.5412, 0.8628], ["Tb", 0.6829, 0.8374, 0.8102]]}, "definitions": "The barrier for holes is the channel's valence edge less the insulator's, and that for electrons is the insulator's conduction edge less the channel's. By our own rule, the glass's valence edge passes over one filled level for every 20 anions, which in oxides usually puts it 0.2 to 0.7 eV under the highest, and with nitrogen can put it further. Its conduction edge passes over up to as many empty levels that are spread over fewer than ten atoms.", "run_times": ["r²SCAN and HSE06 on the channel's crystal in our DFT code (8 atoms): 26 s on 16 vCPUs (Intel Xeon).", "melt, quench and vibrations of the glass with PET-MAD, 6 runs (95 atoms): 2,027 to 2,539 s each on 4 vCPUs (AMD EPYC).", "r²SCAN relaxation of the glass in our DFT code, 6 runs (95 atoms): 109 to 561 s each on 16 vCPUs (AMD EPYC, Intel Xeon).", "levels of the glass in our DFT code, once with HSE06 and twice with dielectric-dependent PBE0, 6 runs (95 atoms): 208 to 405 s each on 16 vCPUs (AMD EPYC).", "melt and quench of the insulator on the channel with PET-MAD, 10 runs (209 atoms): 478 to 1,571 s each on 16 vCPUs (AMD EPYC, Intel Xeon).", "r²SCAN relaxation of the stack in our DFT code, 10 runs (209 atoms): 155 to 253 s each on 16 vCPUs (AMD EPYC, Intel Xeon)."]}